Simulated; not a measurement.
{"formula": "Pd2PtCu", "space_group": "Cmcm", "property": "Bader charges", "method": {"name": "r²SCAN, with Bader's analysis of the density", "program": "our DFT code", "known_error": "In our tests on over 100 crystals, our DFT code's and VASP's mean charges of an element differed by 0.01 e in the median, and by about 0.3 e at most, in perchlorates, where our DFT code's match a calculation with all the electrons."}, "notes": ["A Bader charge is not an oxidation state: in a salt it's usually smaller, and in an alloy it also counts how the atoms share the space.", "Our own script averages the atoms' charges, and gives any maximum of the density on a bond between two like atoms of a non-metal or metalloid to those atoms.", "Electrons between the atoms, as in an electride, count as an atom's unless the density has a maximum there.", "The values leave out spin–orbit coupling."], "caution": "The crystal's structure or ground state is in some doubt; see the notes after the results.", "values": {"mean_charges_e": {"Pd": -0.04, "Pt": -0.23, "Cu": 0.31}, "mean_basin_volumes_Å3": {"Pd": 14.7, "Pt": 16.5, "Cu": 11.1}}, "structure": {"cell": {"a": 7.595, "b": 7.775, "c": 3.868}, "sites": [["Pd", "8g", 0.241, 0.1237, 0.25], ["Pt", "4c", 0, 0.3755, 0.25], ["Cu", "4c", 0, 0.8702, 0.25]], "relaxed_in": "r²SCAN", "starting_structure": "a calculated one from the Alexandria database"}, "ground_state": {"method": "r²SCAN", "program": "our DFT code", "energy_above_hull_meV_per_atom": 42, "magnetic_order": "ferromagnetic", "kind_of_order_is_decided_in_this_method": false}, "notes_on_the_results": {"notes": ["The remaining notes are on the crystal's structure and ground state.", "The crystal lies 42 meV per atom above another structure of this formula, one from Alexandria in space group Cmmm.", "The magnetic order is undecided, since the lowest states are too close to rank with confidence. DFT often gives a metal weak moments that the real one lacks, so this one's may not be real."]}, "run_times": {"this_property": ["Our DFT code, r²SCAN single point with Bader charges (8 atoms, 800 k-points, spin-polarised): 81 s on 16 vCPUs (Intel Xeon)."]}}